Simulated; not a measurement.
{"formula": "C14H9LaN2O10", "space_group": "P-1", "property": "spin–orbit splittings at the band edges", "method": {"name": "r²SCAN with spin–orbit coupling", "program": "dft", "known_error": "In our tests on 11 semiconductors with no atom heavier than tellurium, r²SCAN's split-off energies were typically 5% under the measured ones (in Carrier and Wei, arXiv:cond-mat/0403409), while its gaps are usually too narrow, and its spin splittings have had only one test against measurement (Sakano et al., arXiv:1205.3005)."}, "notes": ["The bands, and so the gap, were made self-consistent with spin–orbit coupling, with no atom moved.", "The crystal has an inversion, which with time reversal keeps every level twofold, so no band's spins are split.", "Coordinates of k are in the reciprocal axes of the conventional cell.", "The remaining notes are on the crystal's structure and ground state.", "The gap in r²SCAN+rVV10 is typically 20 to 30% too narrow, by our tests."], "values": {"r²SCAN_gap_without_the_coupling_eV": 2.69, "r²SCAN_gap_with_the_coupling_eV": 2.69, "valence_top_at": "zone-boundary point k = (0.5, 0.5, 0.5)", "conduction_bottom_at": "near k = (0.02, 0.5, 0.06)", "valence_spin_splitting_meV": 0, "valence_spin_splitting_coefficient_α_eV_Å": 0, "conduction_spin_splitting_meV": 0, "conduction_spin_splitting_coefficient_α_eV_Å": 0}, "structure": {"cell": {"a": 6.971, "b": 9.957, "c": 11, "alpha": 71.28, "beta": 76.82, "gamma": 78.05}, "sites": [["N", "2i", 0.0573, 0.3073, 0.2428], ["N", "2i", 0.2684, 0.2601, 0.0254], ["H", "2i", 0.1341, 0.6515, 0.1008], ["H", "2i", 0.1894, 0.8982, 0.9295], ["H", "2i", 0.1791, 0.5466, 0.5198], ["H", "2i", 0.2691, 0.8334, 0.8122], ["H", "2i", 0.2695, 0.0321, 0.4818], ["H", "2i", 0.2945, 0.6132, 0.9305], ["H", "2i", 0.3359, 0.3678, 0.4753], ["H", "2i", 0.3982, 0.1493, 0.3794], ["H", "2i", 0.4729, 0.6984, 0.28], ["La", "2i", 0.152, 0.0276, 0.2324], ["C", "2i", 0.0289, 0.427, 0.7072], ["C", "2i", 0.0495, 0.6776, 0.6444], ["C", "2i", 0.0847, 0.5575, 0.1749], ["C", "2i", 0.0854, 0.2809, 0.6821], ["C", "2i", 0.0931, 0.5485, 0.6142], ["C", "2i", 0.127, 0.422, 0.1539], ["C", "2i", 0.1274, 0.8101, 0.5506], ["C", "2i", 0.2448, 0.3948, 0.032], ["C", "2i", 0.3206, 0.5035, 0.9269], ["C", "2i", 0.3646, 0.2305, 0.9153], ["C", "2i", 0.3664, 0.0806, 0.9113], ["C", "2i", 0.4254, 0.471, 0.8139], ["C", "2i", 0.4503, 0.3312, 0.8072], ["C", "2i", 0.499, 0.4094, 0.2979], ["O", "2i", -0.0017, 0.8196, 0.2348], ["O", "2i", 0.1201, 0.9115, 0.5987], ["O", "2i", 0.1529, 0.845, 0.8781], ["O", "2i", 0.1927, 0.8108, 0.4352], ["O", "2i", 0.2117, 0.2689, 0.5833], ["O", "2i", 0.25, 0.0057, 1.0013], ["O", "2i", 0.3232, 0.0728, 0.39], ["O", "2i", 0.4042, 0.4472, 0.401], ["O", "2i", 0.4715, 0.7129, 0.7116], ["O", "2i", 0.4797, 0.0392, 0.8208]], "relaxed_in": "r²SCAN+rVV10", "starting_structure": "a measured one from the Crystallography Open Database"}, "ground_state": {"method": "r²SCAN+rVV10", "program": "dft", "energy_above_hull_meV_per_atom": 161, "magnetic_order": "none"}, "notes_on_the_results": {"notes": ["Without the coupling, neither edge is a threefold level that lies clear of the other bands, so no split-off energy is given."]}, "run_times": {"this_property": ["r²SCAN single point, 2 runs (72 atoms): 9 s (18 k-points) and 21 s (60 k-points) on 16 vCPUs (AMD EPYC).", "r²SCAN single point with band energies, 3 runs (72 atoms, 18 k-points): from 19 s (bands at 30 k-points) to 45 s (bands at 82 k-points) on 16 vCPUs (AMD EPYC), summing to 1.8 min.", "r²SCAN+SOC single point with band energies (72 atoms, 18 k-points, with a search for the band edges over many further k-points): 47 s on 16 vCPUs (AMD EPYC).", "Together these used 49 vCPU-minutes."]}}